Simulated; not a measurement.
{"material": "Fm-3m DyH₂(111) on Ibam Ti₆Ge₅(011)", "family": "joints between two conductors", "design": {"substrate": "Ti6Ge5", "film": "DyH2", "fit": 1}, "method": "One abrupt interface between two stoichiometric slabs in vacuum, at 0 K, with the film strained to the substrate. Each crystal was relaxed beforehand in r²SCAN+rVV10 in VASP. The learned potential PET-MAD ranked its faces and endings, and with D3 chose the arrangement, and but for a ferromagnet set the film's thinning and inner displacements and each slab's far face, which DFT holds as they are. r²SCAN+rVV10 in our DFT code (PAW, 480 eV, dipole correction) relaxed up to 6 Å on each side of the interface, and the same atoms of each slab alone, for up to three pairs of endings. The values are those of the pair with the highest work of separation less what its two cuts cost in the potential.", "check_against_measurements": {"summary": "The works were compared with published values for 30 pairs. The 6 pairs of solid elements, whose values rest on estimated surface energies, were 0.27 J/m² off (root mean square), but the 24 of a metal on a carbide, nitride or boride, mostly measured as liquid drops and then raised by 28% (the median by which the solid metals' calculated surface energies exceed their liquids' measured surface tensions), were 1.3 J/m² too high on average, and their differences hardly beat predicting none (1.15 against 1.26 J/m²). The work functions of 41 faces, nearly all of elements, were 0.31 eV off, and 0.11 eV too low on average. Works between other compounds, and the distance, are unchecked. About a fifth of the library was added after this comparison: most of its magnets, ordered alloys and semimetals, every crystal of over 24 atoms, and those with Pr, Nd or a noble gas.", "properties": {"work of separation": {"bar": "missed, with an error in a change of 1.18 J/m², against a bar of 0.45 and 1.44 for predicting no change", "least_change_taken_as_resolved": "1.45 J/m²"}, "contact potential": {"bar": "missed, with an error in a change of 0.41 eV, against a bar of 0.30 and 0.82 for predicting no change", "least_change_taken_as_resolved": "0.45 eV"}}}, "known_limit": "Where our DFT code holds a lanthanide's 4f shell in the core, it uses pslibrary's PAW files with an added f projector. That projector was set by agreement with VASP, so a repeat in VASP isn't wholly independent. Where a line on other endings gives only their values, their warnings weren't printed. Such an ending may have a field, charge in its bands, next to no gap or rearranged atoms, as about half of those in a test of junctions did.", "warnings": ["The 4f electrons of Dy are held in the core, as for a trivalent atom.", "Nothing tests whether the two crystals would react, or whether this interface could be grown. Other faces, endings or oxygen contents can give very different values."], "caution": "Some of these results are doubtful; see the notes after them.", "substrate": {"formula": "Ti6Ge5", "space_group": "Ibam", "lattice_lengths_A": [7.916, 16.842, 5.202], "face": "(011)", "cells_in_the_ending": 1, "outer_planes_before_relaxing": "Ge₂, Ti at 0.5 Å, Ti₂Ge at 0.9 Å, Ti₂Ge at 1.6 Å", "bare_work_function_eV": 4.24}, "film": {"formula": "DyH2", "space_group": "Fm-3m", "lattice_lengths_A": [5.168, 5.168, 5.168], "face": "(111)", "cells_in_the_ending": 1, "outer_planes_before_relaxing": "H, Dy at 0.7 Å, H at 1.5 Å, H at 3.0 Å", "bare_work_function_eV": 2.95}, "fit": "12 cells of DyH₂(111) on 2 of Ti₆Ge₅(011), with [2-31] along [1-11], in 139.5 Å² and 254 atoms; the film is strained by +1.8% and −1.2% in the plane and +0.1% along its normal", "values": {"work_of_separation_J_per_m2": 1.9, "shortest_distance_across_A": 1.87, "contact_potential_eV": -1.29}, "standard_errors": {}, "definitions": {"work_of_separation_J_per_m2": "The energy to part the interface into two relaxed slabs, with the film still strained.", "shortest_distance_across_A": "The shortest distance between an atom of the substrate and one of the film.", "contact_potential_eV": "The film's work function less the substrate's, on the bare faces that join."}, "search": ["the learned potential PET-MAD, with D3's dispersion, relaxed 48 placings of 3 pairs of endings, and has a work of separation of 2.10 J/m² for this one", "Ti₆Ge₅ ends, before relaxing and in one cell of its face, in Ge₂, Ti at 0.5 Å, Ti₂Ge at 0.9 Å, Ti₂Ge at 1.6 Å", "DyH₂ ends, before relaxing and in one cell of its face, in H, Dy at 0.7 Å, H at 1.5 Å, H at 3.0 Å", "the potential has no spin, and was given Y in place of Dy"], "other_endings": ["in the same DFT with Ti₆Ge₅ ending in Ge, Ti at 0.3 Å, Ti₂Ge at 0.7 Å, Ti₂Ge at 1.4 Å, which ranks 0.06 J/m² behind: contact potential −1.34 eV and work of separation 1.85 J/m²", "in the same DFT with Ti₆Ge₅ ending in Ti, Ti₂Ge at 0.4 Å, Ti₂Ge at 1.0 Å, Ti at 1.4 Å, which ranks 0.13 J/m² behind: contact potential −0.90 eV and work of separation 1.92 J/m²"], "bonding": "shortest distance across 1.87 Å (H–Ti, the film's atom first); contacts within 1.17 times their covalent radii and 0.7 Å of both atoms' shortest: H–Ti 5.0 per nm² at 1.87–2.18 Å, Dy–Ge 12.9 per nm² at 2.76–3.55 Å, Dy–Ti 2.9 per nm² at 3.40–3.70 Å", "structure": {"cell_A": [[-3.958, 8.813, 0.0], [-11.874, -8.813, 0.0], [0.0, 0.0, 38.4]], "symbols": "Ge Ti Ge Ti Ti Ti Ti Ge Ti Ge Ge Ge Ti Ge Ti Ti Ti Ti Ge Ti Ge Ge Ge Ti Ge Ti Ti Ti Ti Ge Ti Ge Ge Ge Ti Ge Ti Ti Ti Ti Ge Ti Ge Ge Ge Ti Ge Ti Ti Ti Ti Ge Ti Ge Ge Ge Ti Ge Ti Ti Ti Ti Ge Ti Ge Ge Ge Ti Ge Ti Ti Ti Ti Ge Ti Ge Ge Ge Ti Ge Ti Ti Ti Ti Ge Ti Ge Ge Ge Ti Ge Ti Ti Ti Ti Ge Ti Ge Ge Ge Ti Ge Ti Ti Ti Ti Ge Ti Ge Ge H Dy H H Dy H H Dy H H Dy H H Dy H H Dy H H Dy H H Dy H H Dy H H Dy H H Dy H H Dy H H Dy H H Dy H H Dy H H Dy H H Dy H H Dy H H Dy H H Dy H H Dy H H Dy H H Dy H H Dy H H Dy H H Dy H H Dy H H Dy H H Dy H H Dy H H Dy H H Dy H H Dy H H Dy H H Dy H H Dy H H Dy H H Dy H H Dy H H Dy H H Dy H H Dy H H Dy H H Dy H H Dy H H Dy H H Dy H H Dy H", "substrate_atoms": 110, "positions_from_the_learned_potential_A": [[-6.5, 0.66, 7.29], [-0.84, 1.63, 8.0], [-3.15, 2.54, 7.73], [-5.74, 2.83, 8.22], [-3.87, 7.47, 8.03], [-4.09, 0.34, 8.41], [-2.24, 4.67, 8.79], [-4.8, 5.15, 8.43], [-10.96, -2.69, 9.28], [-13.46, -1.69, 9.32], [-11.87, -5.23, 9.43], [-9.59, -0.31, 9.61], [-7.09, 0.74, 10.15], [-4.75, 1.87, 10.44], [-2.07, 2.08, 10.51], [-3.99, 6.58, 10.5], [-11.87, -0.45, 11.05], [-5.81, 4.08, 11.05], [-3.15, 4.2, 11.19], [-12.73, -3.44, 11.52], [-10.27, -2.37, 11.88], [-11.86, -6.1, 12.0], [-14.24, -1.09, 12.23], [-0.89, 0.02, 12.57], [-3.19, 1.21, 12.93], [-5.87, 1.29, 12.96], [-3.96, 5.77, 12.98], [-11.87, -1.16, 13.56], [-2.04, 3.31, 13.58], [-4.73, 3.39, 13.61], [-10.97, -4.22, 13.99], [-13.46, -3.12, 14.31], [-11.87, -6.9, 14.47], [-9.5, -1.81, 14.69], [-14.95, -0.78, 15.0], [-4.73, 0.38, 15.41], [-2.07, 0.53, 15.46], [-3.94, 5.01, 15.51], [-11.84, -1.97, 16.02], [-5.86, 2.51, 16.0], [-3.19, 2.68, 16.16], [-12.73, -4.99, 16.3], [-10.28, -3.94, 16.9], [-11.83, -7.78, 16.89], [-14.2, -2.58, 17.21], [-8.75, -1.56, 17.36], [-11.0, -0.45, 17.91], [-13.6, -0.16, 17.84], [-3.93, 4.32, 18.2], [-11.83, -2.69, 18.54], [-2.01, 1.64, 18.42], [-4.65, 1.96, 18.46], [-11.08, -6.01, 18.66], [-13.27, -4.73, 18.89], [-15.74, 0.02, 19.21], [-14.42, 0.66, 7.29], [-8.76, 1.63, 8.0], [-11.07, 2.54, 7.73], [-9.7, -5.99, 8.22], [-7.83, -1.35, 8.03], [-12.01, 0.34, 8.41], [-6.2, -4.14, 8.79], [-8.75, -3.66, 8.43], [-7.0, 6.13, 9.28], [-5.54, -1.69, 9.32], [-7.91, 3.58, 9.43], [-1.68, -0.31, 9.61], [-11.05, -8.07, 10.15], [-12.66, 1.87, 10.44], [-9.98, 2.08, 10.51], [-7.94, -2.23, 10.5], [-3.96, -0.45, 11.05], [-9.76, -4.74, 11.05], [-7.11, -4.61, 11.19], [-4.82, -3.44, 11.52], [-6.32, 6.44, 11.88], [-7.9, 2.71, 12.0], [-6.33, -1.09, 12.23], [-8.8, 0.02, 12.57], [-11.11, 1.21, 12.93], [-13.79, 1.29, 12.96], [-7.92, -3.05, 12.98], [-3.96, -1.16, 13.56], [-9.96, 3.31, 13.58], [-8.68, -5.42, 13.61], [-7.02, 4.6, 13.99], [-5.55, -3.12, 14.35], [-7.93, 1.92, 14.45], [-5.54, 6.96, 14.71], [-7.03, -0.77, 15.03], [-12.67, 0.4, 15.37], [-10.03, 0.57, 15.45], [-7.96, -3.77, 15.53], [-3.92, -2.0, 16.08], [-9.79, -6.3, 16.06], [-11.11, 2.76, 16.13], [-8.76, 3.82, 16.42], [-6.25, 4.86, 16.89], [-7.93, 1.1, 16.85], [-6.26, -2.68, 17.24], [-4.86, 7.24, 17.39], [-3.22, -0.5, 18.05], [-5.87, -0.23, 17.8], [-8.06, -4.41, 18.25], [-7.67, 5.96, 18.66], [-10.04, 1.81, 18.35], [-12.63, 1.98, 18.94], [-7.03, 2.81, 18.63], [-9.38, 4.07, 19.18], [-8.02, 0.31, 19.22], [-4.18, 2.44, 31.11], [-5.39, 4.17, 30.18], [-3.29, 4.43, 29.5], [-5.38, 4.17, 27.99], [-3.29, 4.44, 27.21], [-4.16, 2.49, 26.47], [-3.3, 4.47, 24.95], [-4.17, 2.52, 24.2], [-5.37, 4.25, 23.44], [-4.2, 2.53, 21.92], [-5.46, 4.28, 21.16], [-3.62, 4.68, 20.13], [-13.09, -4.17, 31.11], [-14.3, -2.44, 30.18], [-12.2, -2.18, 29.5], [-14.29, -2.44, 27.99], [-12.19, -2.17, 27.21], [-13.07, -4.12, 26.47], [-12.18, -2.16, 24.94], [-13.07, -4.08, 24.21], [-14.26, -2.39, 23.38], [-13.06, -4.02, 21.95], [-14.37, -2.31, 20.81], [-12.09, -2.19, 20.39], [-0.88, 0.97, 31.11], [-2.09, 2.7, 30.18], [-11.87, -5.85, 29.5], [-2.08, 2.7, 27.99], [-11.86, -5.85, 27.21], [-0.86, 1.03, 26.47], [-11.87, -5.83, 24.98], [-0.87, 1.04, 24.23], [-2.07, 2.79, 23.52], [-0.9, 1.15, 22.02], [-2.06, 2.85, 21.32], [-11.5, -5.88, 20.52], [-4.51, 6.11, 31.11], [-1.76, -0.98, 30.18], [-15.5, -0.71, 29.5], [-1.75, -0.97, 27.99], [-15.49, -0.7, 27.21], [-4.49, 6.17, 26.47], [-15.48, -0.7, 24.93], [-4.48, 6.19, 24.15], [-1.75, -0.88, 23.42], [-4.56, 6.16, 21.86], [-1.77, -0.84, 21.13], [-15.48, -0.7, 22.08], [-10.12, -1.97, 31.11], [-11.33, -0.24, 30.18], [-9.23, 0.02, 29.5], [-11.32, -0.23, 27.99], [-9.23, 0.03, 27.21], [-10.1, -1.91, 26.47], [-9.21, 0.02, 24.95], [-10.09, -1.91, 24.19], [-11.29, -0.21, 23.4], [-10.08, -2.01, 21.9], [-11.21, -0.18, 20.98], [-9.18, -0.03, 21.92], [-9.79, -5.64, 31.11], [-11.0, -3.91, 30.18], [-8.9, -3.65, 29.5], [-10.99, -3.91, 27.99], [-8.9, -3.64, 27.21], [-9.77, -5.58, 26.47], [-8.9, -3.63, 24.97], [-9.78, -5.56, 24.26], [-10.97, -3.84, 23.46], [-9.71, -5.52, 22.05], [-10.92, -3.91, 21.21], [-8.6, -3.71, 20.14], [-13.42, -0.5, 31.11], [-10.67, -7.58, 30.18], [-12.53, 1.49, 29.5], [-10.66, -7.58, 27.99], [-12.52, 1.5, 27.21], [-13.4, -0.44, 26.47], [-12.53, 1.47, 24.96], [-13.38, -0.49, 24.17], [-10.62, -7.53, 23.57], [-13.24, -0.63, 21.83], [-10.51, -7.59, 21.37], [-12.41, 1.44, 21.93], [-7.15, 0.24, 31.11], [-8.36, 1.96, 30.18], [-6.26, 2.22, 29.5], [-8.35, 1.97, 27.99], [-6.26, 2.23, 27.21], [-7.13, 0.29, 26.47], [-6.25, 2.23, 24.97], [-7.09, 0.28, 24.23], [-8.33, 2.0, 23.61], [-7.0, 0.32, 22.01], [-8.39, 2.04, 21.42], [-6.49, 2.47, 20.48], [-6.82, -3.44, 31.11], [-8.03, -1.71, 30.18], [-5.93, -1.45, 29.5], [-8.02, -1.7, 27.99], [-5.93, -1.44, 27.21], [-6.8, -3.38, 26.47], [-5.92, -1.44, 24.98], [-6.81, -3.38, 24.26], [-7.98, -1.66, 23.44], [-6.87, -3.34, 22.03], [-7.95, -1.7, 21.16], [-5.82, -1.44, 20.58], [-10.45, 1.71, 31.11], [-7.7, -5.38, 30.18], [-9.56, 3.69, 29.5], [-7.69, -5.37, 27.99], [-9.56, 3.7, 27.21], [-10.43, 1.76, 26.47], [-9.56, 3.69, 24.99], [-10.45, 1.73, 24.27], [-7.69, -5.35, 23.54], [-10.43, 1.7, 22.02], [-7.6, -5.4, 21.27], [-9.56, 3.78, 22.28], [-3.85, -1.23, 31.11], [-5.06, 0.49, 30.18], [-2.96, 0.76, 29.5], [-5.05, 0.5, 27.99], [-2.96, 0.76, 27.21], [-3.83, -1.18, 26.47], [-2.95, 0.8, 24.96], [-3.81, -1.13, 24.22], [-5.02, 0.58, 23.41], [-3.84, -1.07, 21.95], [-5.07, 0.56, 21.02], [-2.67, 1.07, 20.27], [-7.48, 3.91, 31.11], [-4.73, -3.18, 30.18], [-6.59, 5.9, 29.5], [-4.72, -3.17, 27.99], [-6.59, 5.91, 27.21], [-7.46, 3.96, 26.47], [-6.55, 5.94, 24.97], [-7.43, 3.98, 24.28], [-4.7, -3.09, 23.64], [-7.4, 4.0, 22.1], [-4.74, -3.11, 21.48], [-6.79, 6.05, 20.43]], "relaxed_positions_A": [[-6.5, 0.66, 7.29], [-0.84, 1.63, 8.0], [-3.15, 2.54, 7.73], [-5.74, 2.83, 8.22], [-3.87, 7.47, 8.03], [-4.09, 0.34, 8.41], [-2.24, 4.67, 8.79], [-4.8, 5.15, 8.43], [-10.96, -2.69, 9.28], [-13.46, -1.69, 9.32], [-11.87, -5.23, 9.43], [-9.59, -0.31, 9.61], [-7.09, 0.74, 10.15], [-4.75, 1.87, 10.44], [-2.07, 2.08, 10.51], [-3.99, 6.58, 10.5], [-11.87, -0.45, 11.05], [-5.81, 4.08, 11.05], [-3.15, 4.2, 11.19], [-12.73, -3.44, 11.52], [-10.27, -2.37, 11.88], [-11.86, -6.1, 12.0], [-14.24, -1.09, 12.23], [-0.89, 0.02, 12.57], [-3.19, 1.21, 12.93], [-5.87, 1.29, 12.96], [-3.96, 5.77, 12.98], [-11.87, -1.16, 13.56], [-2.04, 3.31, 13.58], [-4.73, 3.39, 13.61], [-10.97, -4.23, 13.99], [-13.46, -3.11, 14.32], [-11.88, -6.92, 14.47], [-9.49, -1.82, 14.7], [-14.93, -0.76, 15.0], [-4.7, 0.38, 15.42], [-2.06, 0.53, 15.46], [-3.94, 4.99, 15.51], [-11.85, -1.95, 16.05], [-5.84, 2.5, 15.97], [-3.18, 2.66, 16.18], [-12.73, -5.0, 16.3], [-10.3, -3.92, 16.97], [-11.84, -7.79, 16.9], [-14.23, -2.6, 17.25], [-8.79, -1.47, 17.39], [-11.07, -0.36, 17.91], [-13.67, -0.16, 17.87], [-3.96, 4.27, 18.24], [-11.89, -2.65, 18.56], [-1.97, 1.62, 18.44], [-4.61, 1.88, 18.42], [-11.02, -6.04, 18.65], [-13.23, -4.75, 18.89], [-15.73, 0.01, 19.3], [-14.42, 0.66, 7.29], [-8.76, 1.63, 8.0], [-11.07, 2.54, 7.73], [-9.7, -5.99, 8.22], [-7.83, -1.35, 8.03], [-12.01, 0.34, 8.41], [-6.2, -4.14, 8.79], [-8.75, -3.66, 8.43], [-7.0, 6.13, 9.28], [-5.54, -1.69, 9.32], [-7.91, 3.58, 9.43], [-1.68, -0.31, 9.61], [-11.05, -8.07, 10.15], [-12.66, 1.87, 10.44], [-9.98, 2.08, 10.51], [-7.94, -2.23, 10.5], [-3.96, -0.45, 11.05], [-9.76, -4.74, 11.05], [-7.11, -4.61, 11.19], [-4.82, -3.44, 11.52], [-6.32, 6.44, 11.88], [-7.9, 2.71, 12.0], [-6.33, -1.09, 12.23], [-8.8, 0.02, 12.57], [-11.11, 1.21, 12.93], [-13.79, 1.29, 12.96], [-7.92, -3.05, 12.98], [-3.96, -1.16, 13.56], [-9.96, 3.31, 13.58], [-8.68, -5.42, 13.61], [-7.01, 4.6, 14.0], [-5.56, -3.12, 14.38], [-7.93, 1.92, 14.46], [-5.54, 6.95, 14.72], [-7.02, -0.72, 15.03], [-12.64, 0.43, 15.4], [-10.0, 0.58, 15.44], [-7.99, -3.81, 15.55], [-3.93, -1.99, 16.13], [-9.84, -6.27, 16.02], [-11.14, 2.71, 16.18], [-8.77, 3.79, 16.43], [-6.25, 4.84, 16.82], [-7.91, 1.12, 16.88], [-6.28, -2.69, 17.24], [-4.89, 7.29, 17.42], [-3.25, -0.52, 18.15], [-5.87, -0.25, 17.77], [-8.02, -4.46, 18.24], [-7.49, 5.83, 18.72], [-9.96, 1.82, 18.43], [-12.56, 1.92, 18.99], [-6.95, 2.84, 18.65], [-9.34, 4.1, 19.21], [-7.91, 0.35, 19.26], [-4.19, 2.45, 31.05], [-5.4, 4.18, 30.12], [-3.31, 4.44, 29.45], [-5.4, 4.19, 27.93], [-3.3, 4.45, 27.16], [-4.18, 2.51, 26.41], [-3.31, 4.48, 24.91], [-4.19, 2.54, 24.16], [-5.39, 4.27, 23.42], [-4.25, 2.58, 21.88], [-5.49, 4.38, 21.17], [-3.58, 4.61, 20.18], [-13.1, -4.16, 31.05], [-14.31, -2.43, 30.12], [-12.21, -2.17, 29.45], [-14.3, -2.42, 27.93], [-12.21, -2.16, 27.16], [-13.08, -4.1, 26.41], [-12.2, -2.15, 24.9], [-13.08, -4.07, 24.16], [-14.25, -2.4, 23.31], [-13.04, -4.0, 21.9], [-14.31, -2.34, 20.79], [-12.07, -2.18, 20.4], [-0.9, 0.98, 31.05], [-2.11, 2.71, 30.12], [-11.88, -5.84, 29.45], [-2.1, 2.72, 27.93], [-11.88, -5.83, 27.16], [-0.88, 1.04, 26.41], [-11.88, -5.82, 24.94], [-0.85, 1.04, 24.15], [-2.08, 2.79, 23.5], [-0.91, 1.19, 21.97], [-2.13, 2.87, 21.32], [-11.41, -5.87, 20.48], [-4.52, 6.12, 31.05], [-1.78, -0.96, 30.12], [-15.51, -0.7, 29.45], [-1.77, -0.96, 27.93], [-15.51, -0.69, 27.16], [-4.51, 6.18, 26.41], [-15.49, -0.69, 24.97], [-4.49, 6.21, 24.09], [-1.79, -0.86, 23.38], [-4.52, 6.29, 21.78], [-1.86, -0.8, 21.09], [-15.4, -0.48, 22.69], [-10.13, -1.95, 31.05], [-11.34, -0.23, 30.12], [-9.24, 0.03, 29.45], [-11.33, -0.22, 27.93], [-9.24, 0.04, 27.16], [-10.11, -1.9, 26.41], [-9.23, 0.04, 24.92], [-10.11, -1.89, 24.18], [-11.32, -0.21, 23.36], [-10.12, -1.99, 21.89], [-11.24, -0.15, 21.0], [-9.19, -0.01, 21.98], [-9.8, -5.63, 31.05], [-11.01, -3.9, 30.12], [-8.91, -3.64, 29.45], [-11.0, -3.89, 27.93], [-8.91, -3.63, 27.16], [-9.78, -5.57, 26.41], [-8.92, -3.59, 24.94], [-9.79, -5.51, 24.25], [-10.99, -3.82, 23.4], [-9.69, -5.52, 22.03], [-10.89, -3.9, 21.19], [-8.61, -3.72, 20.2], [-13.43, -0.48, 31.05], [-10.68, -7.57, 30.12], [-12.54, 1.5, 29.45], [-10.67, -7.57, 27.93], [-12.54, 1.51, 27.16], [-13.41, -0.43, 26.41], [-12.57, 1.49, 24.92], [-13.44, -0.49, 24.14], [-10.6, -7.43, 23.58], [-13.27, -0.6, 21.8], [-10.51, -7.54, 21.41], [-12.4, 1.47, 21.98], [-7.16, 0.25, 31.05], [-8.37, 1.98, 30.12], [-6.28, 2.24, 29.45], [-8.36, 1.98, 27.93], [-6.27, 2.25, 27.16], [-7.14, 0.3, 26.41], [-6.26, 2.25, 24.93], [-7.1, 0.31, 24.22], [-8.34, 2.03, 23.6], [-7.06, 0.36, 22.01], [-8.39, 2.09, 21.43], [-6.45, 2.51, 20.49], [-6.83, -3.42, 31.05], [-8.04, -1.7, 30.12], [-5.95, -1.44, 29.45], [-8.03, -1.69, 27.93], [-5.94, -1.43, 27.16], [-6.81, -3.37, 26.41], [-5.93, -1.43, 24.93], [-6.85, -3.36, 24.24], [-8.0, -1.64, 23.41], [-6.89, -3.32, 22.01], [-8.01, -1.69, 21.17], [-5.93, -1.38, 20.8], [-10.46, 1.72, 31.05], [-7.71, -5.37, 30.12], [-9.57, 3.71, 29.45], [-7.7, -5.36, 27.93], [-9.57, 3.72, 27.16], [-10.44, 1.77, 26.41], [-9.58, 3.71, 24.96], [-10.48, 1.75, 24.25], [-7.71, -5.31, 23.5], [-10.41, 1.72, 21.99], [-7.59, -5.4, 21.29], [-9.56, 3.8, 22.32], [-3.86, -1.22, 31.05], [-5.07, 0.51, 30.12], [-2.98, 0.77, 29.45], [-5.07, 0.51, 27.93], [-2.97, 0.78, 27.16], [-3.85, -1.17, 26.41], [-2.94, 0.82, 24.92], [-3.82, -1.1, 24.19], [-5.06, 0.6, 23.37], [-3.91, -1.02, 21.94], [-5.17, 0.6, 21.02], [-2.69, 1.09, 20.25], [-7.49, 3.92, 31.05], [-4.74, -3.17, 30.12], [-6.61, 5.91, 29.45], [-4.74, -3.16, 27.93], [-6.6, 5.92, 27.16], [-7.47, 3.98, 26.41], [-6.57, 5.96, 24.94], [-7.45, 4.01, 24.26], [-4.73, -3.06, 23.62], [-7.43, 4.03, 22.08], [-4.77, -3.04, 21.49], [-6.8, 6.08, 20.49]], "largest_force_eV_per_A": 0.031}, "notes_on_the_results": {"warnings": ["The interface has rearranged, moving an atom of H in DyH₂ by 2.3 Å. The work includes that, and another search could end elsewhere."]}, "run_times": ["structure search with the learned potential PET-MAD and D3 (254 atoms): 792 s on 16 vCPUs (AMD EPYC).", "r²SCAN+rVV10 relaxation of a slab in our DFT code, 7 runs (110 to 254 atoms): 101 to 1,367 s each on 16 vCPUs (AMD EPYC, Intel Xeon).", "r²SCAN+rVV10 single point of a slab in our DFT code, 7 runs (110 to 254 atoms): 82 to 474 s each on 16 vCPUs (AMD EPYC)."]}